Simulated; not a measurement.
{"formula": "AgC6F5", "space_group": "Cmcm", "property": "point defect", "of": {"defect": "S on F's site", "site": ["F", "8g", 0.2429, 0.3996, 0.25]}, "method": {"name": "r²SCAN+rVV10 supercell at one k-point, searched from several starting structures in PBEsol, relaxed in VASP, given its energies by single points in our DFT code, corrected for its size, and set against HSE06's band edges", "program": "VASP 6.6.1 for the supercells' structures, with our DFT code for their energies, our DFT code for the band edges and the permittivity, and pydefect 0.10.1 for the correction", "known_error": "Twenty-four acceptors' levels were 0.26 eV from measured ones on average, and mostly too deep; formation energies were 0.5 eV off for Schottky and Frenkel pairs, nearly all in halides, and a like calculation of neutral oxygen vacancies was 0.8 eV off. All those tests but the oxygen vacancies' had VASP's energies for the supercells, and not our DFT code's. The cells weren't relaxed again in our DFT code, which would usually change the energies only slightly. A capture's relaxation and emission peak are more sensitive to that."}, "notes": ["Charges from +1 to −1 were calculated, in a supercell of 96 atoms whose images lie 11.0 Å apart. There, at one mean-value k-point, away from Γ, VASP relaxed 13 defect structures with PBEsol, and then, with r²SCAN+rVV10, the best at each charge that the defect held. A relaxation stops, often at its first step in the second functional, once it is predicted to gain under 4 meV more in the first or 8 meV in the second, and that gain is counted. One that runs out of steps may have up to 50 meV left. The size correction (after Kumagai and Oba) uses a static permittivity of 3.0 to 4.1 by axis. Of three sites it is on the one that is lowest at a charge of −1, by 0.45 and 0.69 eV in PBEsol. Its other charges were started only there, and on another site its levels may differ.", "The remaining notes are on the crystal's structure and ground state.", "r²SCAN+rVV10 puts Cu's and Ag's filled d levels too high, so such a compound's gap is typically 1 to 2 eV too narrow, and can close."], "caution": "Some of these results are doubtful; see the notes after them.", "structure": {"cell": {"a": 9.677, "b": 11.279, "c": 5.517}, "sites": [["Ag", "4a", 0, 0, 0], ["C", "4c", 0, 0.1503, 0.25], ["C", "4c", 0, 0.4008, 0.25], ["C", "8g", 0.1216, 0.2168, 0.25], ["C", "8g", 0.1239, 0.3393, 0.25], ["F", "4c", 0, 0.5186, 0.25], ["F", "8g", 0.2429, 0.3996, 0.25], ["F", "8g", 0.245, 0.1619, 0.25]], "relaxed_in": "r²SCAN+rVV10", "starting_structure": "a measured one from the Crystallography Open Database"}, "values": {"host_band_gap_eV": 4.0, "stable_charges": [1, 0, -1], "transition_levels": [{"charges": "+1/0", "above_valence_band_eV": 0.12, "below_conduction_band_eV": 3.87}, {"charges": "0/-1", "above_valence_band_eV": 1.76, "below_conduction_band_eV": 2.24}], "formation_energy_with_fermi_level_at_valence_band_top_eV": {"+1": 0.99, "0": 1.11, "-1": 2.87}, "formation_energy_with_fermi_level_in_mid_gap_eV": 0.88, "growth_for_these_energies": {"favours_the_defect": "most", "chemical_potentials_from_elements_at_0_K_eV": {"S": -0.29, "F": -2.54}, "in_equilibrium_with": ["the phases into which the crystal would decompose, in its place", "solid Ag₂F from the Materials Project", "solid Ag₂S from the Materials Project"]}, "unpaired_electrons": {"+1": null, "0": 1, "-1": 0}, "capture_of_a_carrier": {"charge_before": 0, "captures": "electron", "zero_phonon_line_eV": 2.24, "relaxation_energy_eV": 0.42, "mean_phonon_energy_meV": null, "huang_rhys_factor": null, "classical_barrier_to_nonradiative_capture_eV": null, "emission_peak_if_radiative_eV": 1.81, "emission_width_at_300_K_eV": 0.4}}, "ground_state": {"method": "r²SCAN+rVV10", "program": "our DFT code", "energy_above_hull_meV_per_atom": 391, "magnetic_order": "none"}, "notes_on_the_results": {"notes": ["Aligned by the mean electrostatic potential, HSE06's valence-band top lies 0.49 eV below r²SCAN+rVV10's, and its conduction-band bottom 0.38 eV above r²SCAN+rVV10's, whose gap is 3.13 eV with the supercell's settings. Unless it is said below, a deep level stays put while those edges move, so its depth changes by that edge's shift.", "The formation energies and levels are from single points in our DFT code with r²SCAN+rVV10, at the same k-point, on the structures that VASP relaxed: the perfect cell's and the defect's at charges of +1, 0 and −1. The elements' energies are our DFT code's too, as the chemical potentials are. The structures, the spins, the orbitals that decide which states count and the relaxation that follows a capture are VASP's. So are r²SCAN's own gap and band edges above.", "At a charge of −1, it has 1 C at 1.72 Å, where F had 1 C at 1.34 Å, and lies 0.5 Å off the site. At a charge of 0, with one unpaired electron and 37% of the atoms' spin on one S, it has 1 C at 1.70 Å, where F had 1 C at 1.34 Å, and lies 1.2 Å off the site, and 2 F atoms have moved 0.8 to 0.9 Å towards the defect's site. At a charge of +1, with two unpaired electrons and 32% of the atoms' spin on one S, it has 1 C at 1.71 Å, where F had 1 C at 1.34 Å, and lies 1.4 Å off the site, and 2 F atoms have moved 0.9 to 1.0 Å towards the defect's site.", "These energies put the crystal 391 meV per atom above its competing phases of other formulas, so it is taken as level with them, which narrows the chemical potentials' range or fixes them.", "At a charge of 0 the defect can capture an electron from the conduction-band bottom, which frees 2.24 eV. The atoms then rearrange, by 15.8 amu^½ Å in mass-weighted distance, and give 0.42 eV to phonons, so the emission peaks at 1.81 eV. Of that relaxation, 0.11 eV is the correction for the cell's size, mostly for the ions' polarisation beyond it. The motion and its forces are only those within the cell. An atom moves by 1.5 Å or more, so that distance is too long if a like site lies nearer. By the forces that set off that motion, the phonons' mean energy is 51 meV, and so the Huang–Rhys factor is 8.3. That makes the band 0.35 eV wide at half its height in the cold, and 0.40 eV at 300 K. The two states' parabolas cross 1.9 eV up, which is the classical barrier to capture without light. Any error in HSE06's gap passes into these energies. One pair of parabolas doesn't describe so long a move, so the phonons' energy, the Huang–Rhys factor and the barrier can't be trusted. In our tests in GaN, this method's emission peaks were 0.15 to 0.9 eV too low.", "The spin isn't settled, since with no unpaired electrons the charge of +1 lies only about 0.02 eV higher than with two.", "F₂ is taken as no richer than at 1000 K and 1 bar, and all else is at 0 K. With the Fermi level less than 1.12 eV below the conduction-band bottom its energy is below zero, so it would form until it had pushed the Fermi level back. No growth is in equilibrium with so unstable a crystal. Its own atoms' chemical potentials are on average 0.39 eV higher than those that are used, and one element's may be many times that, which would shift the formation energies, but not the levels. The supercell's shape and volume were held, and the strain around this S reaches its images, so the formation energies may be too high or too low.", "The level (+1/0) lies inside r²SCAN's own valence band, and would leave the gap if it moved with that edge to HSE06's. Each charge's spin was chosen at a k-point that splits degenerate levels, and in PBEsol unless another came close there, so a higher one may be the true one. Only the nearest neighbours are listed, so longer bonds may be left out. HSE06 often makes so wide a gap too narrow, by a few tenths of an eV or, in the widest, by over 2 eV, so levels may lie further from one edge or both than is given, and one just inside the true gap may be missed. The edges' error also passes into the formation energies of charged states, and of those with a shallow or localised carrier."]}, "run_times": {"this_property": ["Our DFT code, r²SCAN single point, 2 runs (24 atoms): 12 s (32 k-points) and 21 s (128 k-points) on 4 vCPUs (AMD EPYC).", "Our DFT code, r²SCAN single point with band energies (24 atoms, 32 k-points, bands at 56 k-points): 11 s on 16 vCPUs (AMD EPYC).", "Our DFT code, r²SCAN single point with band energies, 2 runs (24 atoms, 32 k-points): 14 s (bands at 15 k-points) and 16 s (bands at 21 k-points) on 4 vCPUs (AMD EPYC).", "Our DFT code, HSE06 single point with band energies (24 atoms, 16 k-points, bands at 2 k-points): 45 s on 16 vCPUs (AMD EPYC).", "Our DFT code, r²SCAN single point with band energies (24 atoms, 64 k-points, bands at 4 k-points): 19 s on 4 vCPUs (AMD EPYC).", "Our DFT code, r²SCAN DFPT Γ-point phonons, permittivity and Born charges with their ground state (24 atoms, 32 k-points, further k-points of its own for the field's response): 47 s on 16 vCPUs (AMD EPYC).", "pydefect, finite-size charge corrections, 15 runs: 2 to 4 s each on 4 vCPUs (AMD EPYC), summing to 40 s.", "Our DFT code, r²SCAN+rVV10 single point, 4 runs (96 atoms, 1 k-point): from 26 s (charged cell) to 51 s (spin-polarised, charged cell) on 4 vCPUs (Intel Xeon), summing to 2.8 min.", "Our DFT code, r²SCAN+rVV10 single point with band energies (24 atoms, 64 k-points, bands at 4 k-points): 22 s on 4 vCPUs (Intel Xeon).", "Its runs, timed or not, include those on the perfect crystal, and any on an element, but not those behind its hull of competing phases."]}}